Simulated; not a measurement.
{"formula": "Mg3SnTe4", "space_group": "I-42m", "property": "orbital make-up of the electronic states", "method": {"name": "r²SCAN+rVV10, with Löwdin's projections of the states", "program": "our DFT code", "known_error": "In our tests on 61 crystals, our DFT code and VASP agreed within 0.05 eV on a centre and 1 point on a share nine times in ten, but another choice of orbitals often changes a share by 10 to 60% of itself, and typically moves a centre by 0.1 eV, or by 0.3 for an early metal's d and 0.7 for a metal's p."}, "notes": ["Our DFT code projects the states on free atoms' orbitals, made orthogonal by Löwdin's method, and our own script averages over energy, so counts and shares are approximate.", "A shell's centre is the mean energy of the middle 80% of its filled states, over all its element's atoms, and its marks are the means around their 10% and 90% points. Its count includes its share of the bonds, so a formally empty shell has one too.", "Energies are from the valence-band top, and states are counted down to −17 eV. A shell may have gaps between its marks, so its centre is a mean and needn't be a level. Weight in a distant band can pull a mark far out, and the centre too.", "The shares of the highest filled and the lowest empty state are means over any states that are degenerate with them. Those within 0.3 eV can differ, since a flatter band nearby can outweigh that state.", "The rest of the states lies in shells that aren't named, such as most elements' outer s, or in no orbital, as between the atoms. Most metals' empty p shells aren't projected on, so their neighbours' counts and shares take in part of that weight.", "These states are calculated without spin–orbit coupling, which would split Sn 5p and Te 5p.", "The remaining notes are on the crystal's structure and ground state.", "Without spin–orbit coupling, a narrow gap in r²SCAN+rVV10 of a compound of Sb, Te, Hg or Tl can be too wide as well as too narrow."], "values": {"filled_shells": {"Sn 5s": {"electrons_per_atom": 2.0, "centre_eV": -6.12, "lower_mark_eV": -9.0, "upper_mark_eV": -0.4}, "Sn 5p": {"electrons_per_atom": 1.8, "centre_eV": null, "lower_mark_eV": null, "upper_mark_eV": -2.2}, "Te 5s": {"electrons_per_atom": 1.8, "centre_eV": -11.33, "lower_mark_eV": -11.7, "upper_mark_eV": -10.2}, "Te 5p": {"electrons_per_atom": 5.1, "centre_eV": -2.84, "lower_mark_eV": -4.3, "upper_mark_eV": -1.5}}, "shares_within_0.3_eV_of_the_valence_band_top_percent": {"Te 5p": 74, "Sn 5s": 20, "Sn 5p": 1, "Te 5s": 1, "the rest": 4}, "shares_within_0.3_eV_of_the_conduction_band_bottom_percent": {"Sn 5p": 53, "Te 5p": 14, "Te 5s": 4, "the rest": 29}, "shares_of_the_highest_filled_state_percent": {"Te 5p": 76, "Sn 5s": 20, "Te 5s": 1, "Sn 5p": 1, "the rest": 3}, "shares_of_the_lowest_empty_state_percent": {"Sn 5p": 53, "Te 5p": 14, "Te 5s": 3, "the rest": 30}}, "structure": {"cell": {"a": 6.629, "c": 13.143}, "sites": [["Mg", "2a", 0, 0, 0], ["Mg", "4d", 0, 0.5, 0.25], ["Sn", "2b", 0, 0, 0.5], ["Te", "8i", 0.2301, 0.2301, 0.1338]], "relaxed_in": "r²SCAN+rVV10", "starting_structure": "a calculated one from the Alexandria database"}, "ground_state": {"method": "r²SCAN+rVV10", "program": "our DFT code", "energy_above_hull_meV_per_atom": 121, "magnetic_order": "none"}, "notes_on_the_results": {"notes": ["Part of Sn 5p lies far down, among the s bands, which pull its lower mark down to −9.7 eV, and can pull its centre too, which comes out at −3.59 eV, so neither is given as a value."]}, "run_times": {"this_property": ["Our DFT code, r²SCAN+rVV10 single point with density of states (8 atoms, 5×5×5 k-mesh, 10×10×10 k-mesh for the density of states): 26 s on 16 vCPUs (AMD EPYC)."]}}